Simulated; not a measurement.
{"formula": "AgIn3P2Se2", "space_group": "P-4m2", "property": "point defect", "of": {"defect": "P on Se's site"}, "method": {"name": "r²SCAN+rVV10 supercell at one k-point, searched from several starting structures in PBEsol, corrected for its size, and set against HSE06's band edges", "program": "VASP 6.6.1, with our DFT code for the band edges and the permittivity, and pydefect 0.10.1 for the correction"}, "notes": ["Charges from +1 to −1 were calculated, in a supercell of 64 atoms whose images lie 11.8 Å apart. There, at one mean-value k-point, away from Γ, VASP relaxed eleven defect structures with PBEsol, and then, with r²SCAN+rVV10, the best at each charge that the defect held. A relaxation stops, often at its first step in the second functional, once it is predicted to gain under 4 meV more in the first or 8 meV in the second, and that gain is counted. One that runs out of steps may have up to 50 meV left. The size correction (after Kumagai and Oba) uses a static permittivity of 10.3 to 11.2 by axis, from our DFT code's perturbation theory with r²SCAN. That functional gives this crystal a direct gap of only 0.47 eV, so the permittivity is a rough one, from a coarse k-mesh that avoids the points of high symmetry.", "The remaining notes are on the crystal's structure and ground state.", "r²SCAN+rVV10 puts Cu's and Ag's filled d levels too high, so such a compound's gap is typically 0.6 to 1.1 eV too narrow, and can close."], "caution": "Some of these results are doubtful; see the notes after them.", "structure": {"cell": {"a": 4.175, "c": 12.172}, "sites": [["Ag", "1a", 0, 0, 0], ["In", "1d", 0, 0, 0.5], ["In", "2f", 0.5, 0.5, 0.2597], ["P", "2g", 0, 0.5, 0.3795], ["Se", "2g", 0, 0.5, 0.8686]], "relaxed_in": "r²SCAN+rVV10", "starting_structure": "a calculated one, made by putting other elements into a structure from the Materials Project or the Crystallography Open Database and relaxing it with the learned potential PET-OMat"}, "values": {"host_band_gap_eV": 0.94, "stable_charges": [1, 0, -1], "transition_levels": [{"charges": "+1/0", "above_valence_band_eV": 0.03, "below_conduction_band_eV": 0.91}, {"charges": "0/-1", "above_valence_band_eV": 0.46, "below_conduction_band_eV": 0.48}], "formation_energy_with_fermi_level_at_valence_band_top_eV": {"+1": 0.97, "0": 1.0, "-1": 1.47}, "formation_energy_with_fermi_level_in_mid_gap_eV": 1.0, "growth_for_these_energies": {"favours_the_defect": "most", "chemical_potentials_from_elements_at_0_K_eV": {"P": -0.06, "Se": -0.7}, "in_equilibrium_with": ["the phases into which the crystal would decompose, in its place", "elemental Ag", "solid AgP₂ from the Materials Project", "solid InP from the Materials Project", "solid AgIn₅Se₈ (structure by analogy)"]}, "unpaired_electrons": {"+1": 0, "0": 1, "-1": 0}}, "ground_state": {"method": "r²SCAN+rVV10", "program": "our DFT code", "energy_above_hull_meV_per_atom": 12, "magnetic_order": "none"}, "notes_on_the_results": {"notes": ["Aligned by the mean electrostatic potential, HSE06's valence-band top lies 0.33 eV below r²SCAN+rVV10's, and its conduction-band bottom 0.18 eV above r²SCAN+rVV10's, whose gap is 0.42 eV with the supercell's settings. Unless it is said below, a deep level stays put while those edges move, so its depth changes by that edge's shift.", "At a charge of 0 the hole has a wide orbital made of the band's own states, so that hole's energy is counted from the valence-band top, and moves with it from r²SCAN to HSE06.", "At a charge of −1, it has 2 Ag at 2.41 Å and 2 In at 2.48 Å, where Se had 2 In at 2.61 Å and 2 Ag at 2.63 Å. At a charge of 0, with one unpaired electron and 76% of the atoms' spin on one P, two Ag and two Se, it has 2 Ag at 2.42 Å and 2 In at 2.51 Å, where Se had 2 In at 2.61 Å and 2 Ag at 2.63 Å. At a charge of +1, it has 1 Se at 2.46 Å, 2 Ag at 2.49 to 2.61 Å and 2 In at 2.59 Å, where Se had 2 In at 2.61 Å and 2 Ag at 2.63 Å, and lies 0.7 Å off the site, and one Se atom has moved 1.0 Å towards the defect's site.", "These energies put the crystal 12 meV per atom above its competing phases of other formulas, which is within the functional's error, so it is taken as level with them, which narrows the chemical potentials' range or fixes them.", "The following capture's numbers are only for information, and aren't settled, since a carrier has a wide orbital, which so small a cell confines. At a charge of 0 the defect can capture an electron from the conduction-band bottom, which frees 0.48 eV. The atoms then move, by 7.4 amu^½ Å in mass-weighted distance, and give 0.14 eV to phonons, so the emission peaks at 0.34 eV. Of that relaxation, 0.04 eV is the correction for the cell's size, mostly for the ions' polarisation beyond it. The motion and its forces are only those within the cell. By the forces that set off that motion, the phonons' mean energy is 20 meV, and so the Huang–Rhys factor is 6.9. That makes the band 0.12 eV wide at half its height in the cold, and 0.20 eV at 300 K. The two states' parabolas cross 0.21 eV up, which is the classical barrier to capture without light. Any error in HSE06's gap passes into these energies.", "The level (+1/0) lies so near the valence-band top that the charge +1 may not be stable. Only the nearest neighbours are listed, so longer bonds may be left out."], "on_the_method": {"known_error": "This sort of defect wasn't checked systematically, but donors' levels deeper than 0.1 eV were 0.4 eV from measured ones on average, and anion vacancies' 0.6 eV; formation energies were 0.5 eV off for Schottky and Frenkel pairs, nearly all in halides, and a like calculation of neutral oxygen vacancies was 0.8 eV off."}}, "run_times": {"this_property": ["Our DFT code, r²SCAN single point, 2 runs (8 atoms): 8 s (50 k-points) and 14 s (243 k-points) on 4 vCPUs (AMD EPYC).", "Our DFT code, r²SCAN single point with band energies, 2 runs (8 atoms, 128 k-points): 12 s (bands at 3 k-points) and 20 s (bands at 78 k-points) on 4 vCPUs (AMD EPYC).", "Our DFT code, HSE06 single point, 2 runs (8 atoms, 147 k-points): 49 to 68 s each on 16 vCPUs (AMD EPYC).", "Our DFT code, r²SCAN single point with band energies (8 atoms, 147 k-points, bands at 4 k-points): 12 s on 4 vCPUs (AMD EPYC).", "Our DFT code, r²SCAN DFPT permittivity and Born charges with their ground state (8 atoms, 36 k-points): 3.8 min on 4 vCPUs (AMD EPYC).", "Our DFT code, r²SCAN DFPT Γ-point phonons with their ground state (8 atoms, 36 k-points): 12 min on 4 vCPUs (AMD EPYC).", "pydefect, finite-size charge corrections, 12 runs: 2 to 4 s each on 4 vCPUs (AMD EPYC), summing to 32 s.", "Its runs, timed or not, include those on the perfect crystal, and any on an element, but not those behind its hull of competing phases."]}}